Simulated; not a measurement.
{"formula": "AgPSe2", "space_group": "P2_12_12_1", "property": "refractive index and optical absorption", "method": {"name": "r²SCAN+rVV10 by independent particles, moved to HSE06's gap, without excitons, local fields, phonons or spin–orbit coupling", "program": "dft", "known_error": "In our tests on 54 crystals with direct gaps over 1.2 eV, it missed the refractive index measured below the gap by 3% on average, while Abbe numbers were about a quarter too high, and absorption near the edge was often only half the measured."}, "notes": ["The onsets share the error of HSE06's gap. In our tests on 80 compounds of Cu or Ag, HSE06 missed the measured gap by 0.35 eV on average, and was usually too narrow.", "Coordinates of k are in the reciprocal axes of the conventional cell.", "The remaining notes are on the crystal's structure and ground state.", "r²SCAN+rVV10 puts Cu's and Ag's filled d levels too high, so such a compound's gap is typically 0.6 to 1.1 eV too narrow, and can close."], "caution": "The crystal's structure or ground state is in some doubt; see the notes after the results.", "structure": {"cell": {"a": 4.744, "b": 6.946, "c": 12.394}, "sites": [["Ag", "4a", 0.0852, 0.0732, 0.3229], ["P", "4a", -0.0296, 0.8025, 0.6015], ["Se", "4a", 0.1618, 0.047, 1.0067], ["Se", "4a", 0.1666, 0.632, 0.7378]], "relaxed_in": "r²SCAN+rVV10", "starting_structure": "a calculated one from the Alexandria database"}, "values": {"refractive_index_at_long_wavelengths": 2.79, "electronic_permittivity": 7.8, "refractive_index_at_589_nm": 3.23, "refractive_index_at_589_nm_by_polarisation": {"along a": 3.03, "along b": 3.12, "along c": 3.53}, "birefringence_at_long_wavelengths": 0.271, "birefringence_at_589_nm": 0.5, "abbe_number": null, "onset_of_direct_absorption_at_1_per_μm_eV": 2.26, "onset_above_band_gap_eV": 0.35, "onset_of_direct_absorption_at_10_per_μm_eV": 2.49, "direct_absorption_at_589_nm_per_μm": 0, "efficiency_of_an_ideal_solar_cell_0.5_μm_thick_by_direct_absorption_percent": 14.1}, "ground_state": {"method": "r²SCAN+rVV10", "program": "dft", "energy_above_hull_meV_per_atom": 117, "magnetic_order": "none"}, "notes_on_the_results": {"notes": ["Every transition is moved up by 0.61 eV, which makes the least direct gap 2.25 eV, as in HSE06. The band gap in HSE06 is 1.91 eV, and without phonons nothing is absorbed between the two.", "The transition across r²SCAN+rVV10's least direct gap, at a point near k = (0.24, 0, 0), is weak: its Kane energy 2|p|²/m is 0.77 eV, as a mean over polarisations (0.00 along a, 0.20 along b and 2.1 along c). The first transition at that point whose mean Kane energy is 1 eV or more lies 1.19 eV higher.", "The polarisations' onsets lie close together: their spread, from where one reaches 1 per μm to where all do, is 0.08 eV.", "Up to 9 eV, the mean ε₂, smoothed by 0.1 eV, has a peak of 11 at 4.9 eV.", "The mean index rises by 0.4988 from 656 to 486 nm, for an Abbe number of 4.5, which doesn't count, since the crystal absorbs at or near those wavelengths.", "Sunlight (AM1.5G) offers 16.7 mA/cm² above the band gap of 1.91 eV, of which a film 500 nm thick on a mirror, with no reflection at its front, absorbs 9.6 by direct transitions. With only the radiative loss of a perfect absorber with that gap, a film's efficiency would be 14.1%. With so indirect a gap a real film also absorbs with a phonon's help, as silicon does, and could be far more efficient.", "The remaining notes are on the crystal's structure and ground state.", "The crystal's relaxation moved far from the starting structure."]}, "run_times": {"this_property": ["HSE06 single point with band energies (16 atoms, 48 k-points, bands at 2 k-points): 48 s on 32 vCPUs (AMD EPYC).", "r²SCAN+rVV10 single point with independent-particle optics (16 atoms, 40 k-points, 20-point k-mesh for the optics, 187 bands, k·p interpolation between the k-points): 2.0 min on 4 vCPUs (AMD EPYC).", "r²SCAN+rVV10 single point with independent-particle optics (16 atoms, 40 k-points, 1 k-point for the optics, 29 empty bands): 48 s on 4 vCPUs (AMD EPYC).", "Together these used 37 vCPU-minutes."]}}